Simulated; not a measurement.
{"material": "amorphous SiO₂/largely crystalline HfO₂ with an oxide layer of 75% Ba and 25% Ge", "family": "dipole layers between amorphous silica and largely crystalline hafnia", "design": {"dopant": "Ba", "codopant": "Ge", "share": 25}, "added_cations_1e14_per_cm2": {"Ba": 5.44, "Ge": 1.81}, "method": "Learned potentials made this structure. NEP89 quenched the two films, and PET-MAD relaxed them, and then, with every mass set to 25 u, melted the middle of the stack at 5000 K, held it at 3200 K for 4.5 ps, cooled it to 1400 K in 9 ps and then to 100 K, and relaxed it. r²SCAN at 500 eV (PAW, Γ point, dipole correction) then relaxed it for up to 12 steps, towards 0.12 eV/Å. Atoms tagged 0 stayed where the potentials put them, and those tagged 2 moved as one body. The undoped stacks' and crystalline oxides' values were calculated beforehand in the DFT code, with the same PAW files. A threshold shift is the vacuum step of a blank, which is the same stack with a layer of HfO₂, less this stack's.", "check_against_measurements": "This method missed its check: for six elements, differences between mean shifts were 0.32 V off, where 0.25 was allowed and predicting no change gives 0.44. That supports a large change's direction, and not its size. The other quantities are unchecked. No measured shift was compared for Ba. No measured shift was compared for Ge.", "limits": "There is no silicon channel, gate metal or fixed charge, and the layer was put at the interface by hand. The potentials have no explicit long-range electrostatics. PET-MAD's energies favour large dipoles more than r²SCAN's do, so it probably exaggerates differences between layers. The slab's free faces can set its gap. The melt's height is fixed by an assumed volume for each oxide, which the added thickness mostly repeats.", "note": "This is one small glass. Its step scatters from glass to glass by 0.6 to 1.2 V, depending on the layer, so only the mean of many is a prediction. A state's shares are as the DFT code divides it among the atoms, and another division would give other shares.", "zero_of_the_shifts": "The blank only adds HfO₂ to HfO₂, which should shift nothing, yet its vacuum step lies 0.26 ± 0.05 V from that of the stack with no layer, for an unknown cause. So the zero of these shifts is unsure by about that much, and those from the blank were mostly more negative than the measured ones.", "threshold_shift_of_all_cells_V": {"mean": -1.152, "standard_error": 0.093, "cells": 126, "mean_from_the_stack_with_no_layer": -0.889}, "r2SCAN": {"vacuum_step_hafnia_less_silica_eV": 0.11, "slab_gap_eV": 3.76, "highest_filled_state_shares": {"Si": 0.0, "O": 0.96, "Hf": 0.04, "Ba": 0.01, "Ge": 0.0}, "lowest_empty_state_shares": {"Si": 0.25, "O": 0.7, "Hf": 0.01, "Ba": 0.03, "Ge": 0.01}, "threshold_shift_V": -2.027, "largest_force_left_eV_per_angstrom": 0.653, "dopants": {"Ba": {"effective_coordination_number": 5.29, "oxygen_bond_angstrom": 2.678, "share_of_its_oxygens_on_Si": 0.33, "share_of_its_oxygens_on_Hf": 0.59}, "Ge": {"effective_coordination_number": 4.61, "oxygen_bond_angstrom": 1.818, "share_of_its_oxygens_on_Si": 0.11, "share_of_its_oxygens_on_Hf": 0.67}}, "Si_O_Si_bridges": 46, "oxygens_on_one_Si": 4, "O_O_bonds": 0}, "structure_from_the_learned_potentials": {"cell_angstrom": [10.5, 10.5, 29.0], "elements": "Si Si O O Si O Si O O O O O Si O O O Si O O O O Si O O Si O O O O O Si O O O O O O Si O O Si O O O Si O O O O O O Si O Si O O O Si O Si Si O Si Si Si Si Si O Si O Si O O O O Hf O Hf O O Hf O O Hf Hf Hf O Hf Hf O Hf O O O O O O O O Hf Hf O O O Hf Hf O Hf O O O O O Hf O O Hf Hf O O O Hf O O O O O Hf O O O Hf Hf O O O O Hf Hf Hf O O O O Ba O O Ge Ba O O O Ba Ba O Ge O Ba Ba O O O", "tags": "111011001010100101001111001110011000111011100111001000000111101000000110222122221111121121111222212122212212221121122211112111211122212211212121111111111111111111", "positions_angstrom": [[8.86, 9.328, 12.566], [10.421, 5.068, 10.723], [9.58, 7.858, 9.62], [8.092, 8.083, 7.498], [0.252, 2.967, 8.783], [7.965, 7.986, 12.961], [3.524, 4.917, 7.523], [3.116, 3.634, 6.579], [1.59, 9.027, 9.854], [4.098, 6.416, 5.031], [4.142, 3.152, 11.08], [0.769, 2.7, 5.602], [0.398, 8.106, 10.544], [2.774, 8.664, 6.001], [2.64, 6.227, 7.164], [7.67, 1.528, 9.46], [5.498, 5.743, 5.663], [0.466, 4.507, 9.309], [1.29, 6.825, 5.075], [4.812, 10.078, 5.595], [4.045, 8.407, 10.208], [4.496, 4.605, 10.392], [0.677, 6.507, 11.002], [3.524, 0.494, 10.496], [6.309, 0.128, 5.789], [5.06, 5.32, 7.17], [5.33, 7.915, 12.53], [4.131, 5.919, 11.289], [3.523, 4.644, 9.101], [6.863, 2.955, 7.233], [2.055, 2.389, 6.558], [5.15, 1.935, 8.996], [10.316, 8.814, 11.903], [10.346, 6.828, 7.417], [1.585, 2.335, 8.116], [8.13, 5.674, 8.511], [0.543, 1.524, 12.623], [7.579, 1.21, 11.056], [5.978, 1.318, 11.444], [6.619, 6.899, 5.607], [10.188, 2.433, 11.703], [10.37, 2.123, 10.092], [6.959, 6.74, 10.9], [3.594, 10.123, 8.03], [2.75, 7.057, 5.77], [8.796, 5.023, 10.816], [6.113, 4.531, 10.004], [8.069, 10.208, 11.445], [6.418, 1.572, 5.03], [9.166, 7.465, 5.176], [8.532, 2.253, 11.884], [3.431, 10.082, 6.424], [10.021, 4.987, 5.665], [7.791, 7.989, 5.89], [2.642, 0.963, 6.06], [6.151, 4.342, 5.056], [6.517, 0.387, 7.374], [3.976, 7.555, 11.633], [9.203, 10.024, 13.942], [3.162, 9.638, 9.59], [4.655, 1.695, 10.523], [9.66, 3.036, 7.585], [7.446, 5.462, 10.022], [9.029, 7.041, 8.337], [10.364, 6.546, 5.806], [6.956, 3.012, 5.599], [6.589, 1.735, 8.26], [8.534, 3.008, 5.203], [9.867, 3.431, 6.01], [2.716, 7.952, 12.529], [6.714, 7.042, 12.493], [7.341, 9.453, 5.337], [5.996, 7.361, 23.964], [8.389, 9.11, 21.956], [3.189, 0.36, 23.911], [8.324, 9.223, 19.884], [5.668, 2.111, 22.153], [9.806, 0.357, 22.442], [5.996, 0.362, 23.964], [3.139, 9.112, 21.954], [0.483, 7.344, 17.985], [6.556, 5.996, 18.949], [4.496, 3.825, 20.236], [3.101, 2.155, 19.768], [8.426, 5.513, 19.808], [7.14, 9.11, 23.541], [7.251, 3.748, 19.468], [8.383, 2.129, 19.827], [4.554, 7.361, 22.437], [3.621, 0.85, 18.026], [2.91, 9.171, 19.704], [7.903, 4.359, 15.551], [4.315, 8.711, 18.186], [5.668, 5.61, 22.152], [3.138, 2.112, 21.955], [0.747, 0.358, 23.967], [3.138, 5.614, 21.955], [1.878, 3.734, 19.953], [8.437, 3.862, 23.916], [5.532, 4.047, 18.452], [1.892, 5.608, 23.542], [5.996, 3.862, 23.966], [0.417, 9.11, 22.154], [1.697, 5.658, 17.851], [7.141, 5.61, 23.542], [1.892, 2.109, 23.542], [9.429, 1.824, 18.187], [7.141, 2.11, 23.542], [0.746, 3.859, 23.97], [3.187, 3.861, 23.91], [9.531, 9.171, 18.247], [9.546, 3.873, 20.344], [8.388, 2.112, 21.958], [2.859, 1.913, 16.45], [3.715, 0.951, 15.02], [3.188, 7.361, 23.913], [9.804, 7.358, 22.442], [4.555, 3.862, 22.438], [2.147, 3.73, 15.649], [6.665, 8.626, 18.925], [4.222, 5.887, 18.313], [2.724, 5.524, 19.8], [0.416, 5.609, 22.155], [7.143, 0.501, 19.7], [6.377, 7.064, 15.912], [9.203, 7.4, 20.35], [0.416, 2.109, 22.157], [3.226, 5.146, 16.549], [4.352, 0.287, 20.306], [1.749, 0.574, 19.851], [0.748, 7.359, 23.967], [1.893, 9.108, 23.541], [9.804, 3.858, 22.443], [4.367, 7.412, 20.351], [8.438, 7.361, 23.917], [8.438, 0.359, 23.915], [9.626, 0.331, 20.321], [5.594, 0.177, 18.354], [4.556, 0.362, 22.439], [0.33, 0.297, 18.443], [5.667, 9.112, 22.151], [3.543, 3.348, 17.897], [8.388, 5.613, 21.957], [1.575, 9.154, 18.135], [10.165, 3.877, 16.867], [0.254, 7.452, 16.059], [1.786, 7.322, 19.865], [6.6, 5.467, 15.301], [1.392, 10.286, 13.864], [6.567, 5.75, 13.472], [1.066, 1.148, 16.72], [9.448, 5.972, 18.191], [1.185, 6.274, 13.846], [6.433, 1.966, 15.277], [6.277, 10.26, 16.542], [5.373, 7.35, 18.876], [5.985, 2.166, 17.848], [8.337, 8.633, 15.973], [4.422, 8.744, 15.379], [5.276, 4.504, 16.162], [0.239, 4.018, 11.929], [3.143, 6.567, 15.284]]}, "structure_after_r2SCAN": {"cell_angstrom": [10.5, 10.5, 29.0], "elements": "Si Si O O Si O Si O O O O O Si O O O Si O O O O Si O O Si O O O O O Si O O O O O O Si O O Si O O O Si O O O O O O Si O Si O O O Si O Si Si O Si Si Si Si Si O Si O Si O O O O Hf O Hf O O Hf O O Hf Hf Hf O Hf Hf O Hf O O O O O O O O Hf Hf O O O Hf Hf O Hf O O O O O Hf O O Hf Hf O O O Hf O O O O O Hf O O O Hf Hf O O O O Hf Hf Hf O O O O Ba O O Ge Ba O O O Ba Ba O Ge O Ba Ba O O O", "tags": "111011001010100101001111001110011000111011100111001000000111101000000110222122221111121121111222212122212212221121122211112111211122212211212121111111111111111111", "positions_angstrom": [[9.048, 9.368, 12.419], [10.445, 5.072, 10.704], [9.631, 7.844, 9.598], [8.092, 8.083, 7.498], [0.254, 2.961, 8.789], [8.204, 7.985, 12.709], [3.524, 4.917, 7.523], [3.116, 3.634, 6.579], [1.712, 8.946, 9.757], [4.098, 6.416, 5.031], [4.192, 3.103, 11.091], [0.769, 2.7, 5.602], [0.498, 8.072, 10.462], [2.774, 8.664, 6.001], [2.64, 6.227, 7.164], [7.73, 1.578, 9.397], [5.498, 5.743, 5.663], [0.471, 4.507, 9.28], [1.29, 6.825, 5.075], [4.812, 10.078, 5.595], [4.216, 8.366, 10.078], [4.56, 4.535, 10.366], [0.733, 6.494, 10.957], [3.593, 0.421, 10.52], [6.309, 0.128, 5.789], [5.06, 5.32, 7.17], [5.532, 7.892, 12.389], [4.233, 5.875, 11.231], [3.56, 4.589, 9.09], [6.863, 2.955, 7.233], [2.055, 2.389, 6.558], [5.159, 1.903, 9.002], [10.502, 8.924, 11.747], [10.346, 6.828, 7.417], [1.585, 2.335, 8.116], [8.13, 5.674, 8.511], [0.564, 1.622, 12.75], [7.667, 1.222, 10.978], [6.076, 1.277, 11.389], [6.619, 6.899, 5.607], [10.244, 2.449, 11.729], [10.429, 2.108, 10.113], [7.018, 6.772, 10.701], [3.594, 10.123, 8.03], [2.75, 7.057, 5.77], [8.825, 4.995, 10.802], [6.172, 4.45, 9.991], [8.208, 10.236, 11.319], [6.418, 1.572, 5.03], [9.166, 7.465, 5.176], [8.577, 2.26, 11.858], [3.431, 10.082, 6.424], [10.021, 4.987, 5.665], [7.791, 7.989, 5.89], [2.642, 0.963, 6.06], [6.151, 4.342, 5.056], [6.517, 0.387, 7.374], [4.18, 7.528, 11.512], [9.359, 10.038, 13.806], [3.258, 9.583, 9.564], [4.71, 1.642, 10.546], [9.66, 3.036, 7.585], [7.484, 5.406, 9.988], [9.029, 7.041, 8.337], [10.364, 6.546, 5.806], [6.956, 3.012, 5.599], [6.589, 1.735, 8.26], [8.534, 3.008, 5.203], [9.867, 3.431, 6.01], [2.908, 7.934, 12.365], [6.934, 7.059, 12.309], [7.341, 9.453, 5.337], [7.152, 6.81, 23.294], [9.545, 8.558, 21.287], [4.345, -0.191, 23.242], [9.399, 8.689, 19.241], [6.823, 1.559, 21.483], [10.962, -0.195, 21.772], [7.152, -0.19, 23.294], [4.295, 8.56, 21.285], [1.452, 6.833, 17.477], [7.598, 5.363, 18.438], [5.721, 3.147, 19.587], [4.179, 1.642, 19.132], [9.502, 4.95, 19.123], [8.296, 8.558, 22.872], [8.549, 3.16, 18.38], [9.56, 1.597, 19.147], [5.71, 6.809, 21.768], [4.624, 0.27, 17.317], [4.02, 8.622, 19.112], [8.852, 4.454, 14.91], [5.395, 8.198, 17.645], [6.823, 5.058, 21.482], [4.294, 1.56, 21.285], [1.903, -0.194, 23.298], [4.294, 5.062, 21.285], [3.046, 3.251, 19.402], [9.593, 3.31, 23.246], [6.615, 3.469, 17.818], [3.048, 5.056, 22.872], [7.152, 3.31, 23.296], [1.573, 8.558, 21.484], [2.691, 5.186, 17.28], [8.297, 5.058, 22.873], [3.048, 1.557, 22.872], [10.664, 1.303, 17.551], [8.297, 1.558, 22.873], [1.902, 3.307, 23.3], [4.343, 3.309, 23.24], [10.591, 8.666, 17.598], [10.639, 3.337, 19.69], [9.544, 1.56, 21.288], [3.818, 1.417, 15.838], [4.607, 0.566, 14.324], [4.344, 6.809, 23.244], [10.96, 6.807, 21.773], [5.711, 3.31, 21.768], [2.999, 3.215, 15.1], [7.804, 8.018, 18.251], [5.254, 5.279, 17.701], [3.814, 5.086, 19.214], [1.572, 5.057, 21.486], [8.29, -0.019, 18.948], [6.952, 6.592, 15.915], [10.397, 6.854, 19.613], [1.572, 1.557, 21.487], [4.152, 4.589, 15.988], [5.474, -0.248, 19.629], [2.86, 0.034, 19.223], [1.904, 6.807, 23.297], [3.049, 8.556, 22.871], [10.96, 3.306, 21.773], [5.482, 6.813, 19.658], [9.593, 6.809, 23.247], [9.594, -0.192, 23.245], [10.75, -0.222, 19.654], [6.626, -0.349, 17.732], [5.712, -0.19, 21.769], [1.45, -0.285, 17.818], [6.823, 8.56, 21.482], [4.556, 2.795, 17.266], [9.544, 5.061, 21.287], [2.692, 8.574, 17.5], [10.947, 3.35, 16.092], [1.214, 7.072, 15.538], [2.83, 6.831, 19.308], [7.301, 5.175, 14.936], [1.814, 10.186, 13.494], [6.931, 5.754, 13.243], [2.098, 0.466, 15.996], [10.434, 5.432, 17.476], [1.959, 5.762, 13.542], [7.286, 1.303, 14.605], [7.082, 9.649, 15.883], [6.485, 6.742, 18.068], [6.951, 1.589, 17.155], [9.1, 8.009, 15.588], [4.769, 8.432, 15.191], [6.208, 3.936, 15.561], [0.306, 4.025, 11.885], [4.11, 5.979, 14.681]]}, "run_times": ["melt and quench of 2 cells with the learned potential PET-MAD, 64 runs (162 atoms): 2,371 to 5,927 s each on 4 vCPUs (AMD EPYC, Intel Xeon).", "r²SCAN relaxation, 126 runs (162 atoms): 121 to 983 s each on 16 vCPUs (AMD EPYC, Intel Xeon).", "HSE06 single point, 4 runs (162 atoms): 377 to 1,024 s each on 16 vCPUs (AMD EPYC, Intel Xeon).", "r²SCAN relaxation (162 atoms): 635 s on 16 vCPUs (AMD EPYC)."]}